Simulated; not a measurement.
{"material": "amorphous Si₄₆B₃₁Ti₁₄Al₉ oxide", "family": "silicate glasses and oxynitrides", "design": {"base": "Si", "second": "Al", "second_percent": 9, "third": "B", "third_percent": 31, "fourth": "Ti", "fourth_percent": 14, "nitrogen": 0}, "nominal_atomic_percent": {"Al": 3.21, "B": 11.07, "O": 64.29, "Si": 16.43, "Ti": 5.0}, "method": "One cell of this glass, which learned potentials quenched from the melt and DFT then relaxed. One cell's values scatter about the glass's. Springs kept the hot anions from pairing. So fast a quench leaves more disorder than a real glass has, and the composition may really crystallise or unmix. VASP then calculated the cells in r²SCAN+rVV10 at one k-point, without spin. A cell counts as relaxed if no force is over 0.15 eV/Å. A learned potential proposes how the ions follow a strain or a field, and directions in which it slides are pinned. That can leave one cell's modulus a fifth too high. The moduli are Voigt's averages, an upper bound. Neighbours are counted within 1.32 times the cation's usual distance to its three nearest anions, and their means are over the cations. The mean bond length averages each kind of bond's median. The formation energy is from the elements' crystals and molecules, whose runs had their own cutoff and k-meshes, with no correction. The electrons' responses are plain r²SCAN's. The spectrum is of independent electrons on a finer mesh, with the empty bands raised by HSE06's shift. Tauc's line is fitted where α is 30,000 to 200,000 per cm, and no gap is given where it ends well below the cells' lowest transitions. The index is at 633 nm, from ε∞ in a finite field, with that spectrum's dispersion.", "check_against_measurements": {"summary": "Against measurements on dense films and bulk glasses of oxides and oxynitrides, this method's mean error, and its root-mean-square error in a change, were: density 1% low and 5% (45 cases); Young's modulus 18% low and 21% (29 cases); index 1% high and 3% (34 cases); dielectric constant κ 3% low and 37% (76 cases); Tauc gap 13% low and 23% (31 cases, and 1 with no value). Over amorphous materials of all sorts, they were 1% high and 2% for 50 bond lengths, and 1% high and 13% for 53 coordination numbers. No formation energy or thermal conductivity was compared.", "properties": {"density": {"bar": "met", "least_change_taken_as_resolved": "12%"}, "Young's modulus": {"bar": "missed, with an error in a change of 21% (23% among films), against a bar of 11% and 64% for predicting no change", "least_change_taken_as_resolved": "26%"}, "refractive index": {"bar": "missed, with an error in a change of 4.1% among films, against a bar of 3.5% and 19% for predicting no change", "least_change_taken_as_resolved": "7%"}, "dielectric constant κ": {"bar": "missed, with an error in a change of 37% (45% among films), against a bar of 15% and 90% for predicting no change", "least_change_taken_as_resolved": "57%"}, "Tauc gap": {"bar": "missed, with an error in a change of 23%, against a bar of 9% and 39% for predicting no change", "least_change_taken_as_resolved": "26%"}, "mean bond length": {"bar": "missed, with an error in a change of 2.7% among films, against a bar of 2% and 22% for predicting no change", "least_change_taken_as_resolved": "4%"}, "mean coordination number": {"bar": "missed, with an error in a change of 13% (15% among films), against a bar of 10% and 69% for predicting no change", "least_change_taken_as_resolved": "17%"}}}, "atoms_in_the_cell": {"Al": 3, "B": 11, "O": 63, "Si": 16, "Ti": 5}, "density_g_per_cm3": 2.233, "youngs_modulus_gpa": 51.217, "mean_coordination": 3.8, "mean_bond_length_angstrom": 1.61, "formation_energy_ev_per_atom": -2.874, "static_dielectric_constant": 4.648, "refractive_index": 1.558, "tauc_gap_ev": 4.314, "bulk_modulus_gpa": 32.252, "shear_modulus_gpa": 20.73, "electronic_dielectric_constant": 2.379, "hse06_gap_between_levels_at_gamma_ev": 4.019, "failures": [], "structure_from_the_learned_potential": {"cubic_cell_side_angstrom": 11.131, "positions_angstrom": {"Al": [[8.314, 8.141, 6.498], [3.327, 9.391, 4.319], [10.667, 1.771, 3.458]], "B": [[7.48, 9.879, 2.331], [8.495, 8.264, 9.438], [4.869, 10.446, 8.517], [4.751, 11.015, 6.084], [6.872, 4.207, 2.888], [7.935, 2.296, 3.967], [4.231, 5.261, 5.847], [0.752, 10.168, 3.319], [4.166, 9.179, 10.666], [6.072, 6.853, 6.241], [7.063, 8.45, 0.392]], "O": [[11.116, 9.058, 3.458], [6.807, 3.93, 10.552], [9.786, 8.06, 9.858], [2.945, 5.4, 6.206], [4.036, 8.54, 2.959], [4.856, 4.033, 5.685], [7.597, 9.719, 0.883], [0.985, 7.297, 10.67], [2.86, 8.336, 5.628], [8.583, 4.714, 8.535], [9.931, 2.278, 6.714], [6.223, 9.974, 2.776], [1.264, 4.386, 0.637], [0.178, 0.139, 2.545], [4.415, 10.636, 4.888], [1.784, 3.288, 9.524], [11.126, 2.585, 1.946], [7.701, 4.268, 6.005], [5.426, 0.529, 8.924], [8.607, 9.936, 3.033], [9.846, 3.722, 10.999], [0.354, 2.817, 4.623], [3.863, 2.552, 8.212], [9.068, 6.396, 6.641], [5.2, 1.214, 6.341], [4.604, 9.884, 0.629], [0.876, 9.585, 9.492], [1.462, 2.507, 7.009], [10.137, 0.521, 4.766], [5.885, 4.178, 1.973], [6.551, 6.135, 7.371], [6.799, 3.11, 3.804], [9.124, 7.412, 2.959], [8.567, 0.17, 7.128], [6.107, 7.91, 1.198], [8.941, 2.283, 3.164], [1.983, 10.315, 3.715], [3.427, 8.063, 10.852], [4.648, 10.198, 7.2], [10.081, 5.521, 4.437], [2.984, 5.57, 10.25], [7.789, 1.642, 5.201], [10.245, 5.207, 1.886], [9.324, 8.793, 5.306], [11.039, 4.563, 6.658], [7.476, 7.96, 10.365], [0.732, 0.596, 11.037], [8.193, 8.445, 8.159], [6.487, 1.507, 0.572], [3.818, 3.335, 0.129], [0.439, 7.052, 6.15], [8.396, 1.725, 9.51], [6.75, 7.903, 5.79], [8.307, 10.491, 9.653], [2.108, 0.732, 8.804], [9.367, 0.627, 0.83], [4.972, 6.392, 5.604], [10.608, 0.496, 8.725], [7.838, 5.13, 2.98], [2.444, 7.351, 8.411], [10.815, 9.48, 0.667], [4.514, 9.495, 9.39], [6.43, 2.816, 7.735]], "Si": [[5.123, 9.039, 1.95], [2.463, 7.071, 9.996], [2.277, 2.303, 8.36], [9.212, 1.059, 5.913], [9.009, 0.43, 8.658], [9.329, 5.808, 3.046], [5.222, 1.774, 7.904], [10.922, 3.92, 1.136], [10.851, 11.08, 0.987], [9.553, 8.793, 3.738], [0.173, 3.028, 6.178], [0.031, 8.576, 10.474], [10.516, 5.888, 5.931], [0.828, 0.064, 9.502], [2.469, 4.123, 10.743], [7.925, 5.316, 7.213]], "Ti": [[2.218, 7.078, 6.613], [8.452, 3.576, 9.906], [7.831, 0.405, 11.112], [5.597, 3.151, 0.511], [6.354, 3.073, 5.864]]}}, "structure_relaxed_by_dft": {"cubic_cell_side_angstrom": 11.215, "positions_angstrom": {"Al": [[8.297, 8.08, 6.56], [3.336, 9.452, 4.271], [10.713, 1.75, 3.498]], "B": [[7.485, 9.951, 2.256], [8.562, 8.411, 9.47], [4.899, 10.516, 8.477], [4.753, 11.11, 6.033], [6.998, 4.253, 2.864], [8.005, 2.37, 4.021], [4.178, 5.307, 6.236], [0.679, 10.21, 3.374], [4.174, 9.25, 10.623], [6.065, 6.733, 6.983], [7.071, 8.563, 0.293]], "O": [[11.084, 9.142, 3.568], [6.995, 4.025, 10.593], [9.816, 8.184, 9.987], [2.843, 5.373, 6.07], [4.03, 8.646, 2.873], [5.005, 4.282, 5.794], [7.62, 9.816, 0.81], [0.954, 7.376, 10.715], [2.962, 8.324, 5.55], [8.979, 4.562, 8.602], [10.016, 2.314, 6.755], [6.222, 10.05, 2.686], [1.382, 4.316, 0.685], [0.12, 0.106, 2.588], [4.407, 10.713, 4.838], [1.854, 3.332, 9.579], [0.015, 2.546, 1.998], [7.832, 4.362, 6.142], [5.453, 0.518, 8.888], [8.608, 9.969, 2.969], [10.037, 3.704, 11.143], [0.332, 2.791, 4.657], [3.863, 2.531, 8.172], [9.22, 6.439, 6.789], [5.2, 1.226, 6.298], [4.597, 9.959, 0.516], [0.847, 9.689, 9.583], [1.437, 2.547, 7.078], [10.141, 0.516, 4.807], [6.028, 4.163, 1.931], [6.837, 6.009, 7.913], [6.903, 3.241, 3.87], [9.224, 7.453, 2.805], [8.61, 0.231, 7.185], [6.112, 8.012, 1.094], [8.99, 2.289, 3.186], [1.926, 10.319, 3.743], [3.399, 8.158, 10.807], [4.659, 10.288, 7.157], [10.091, 5.68, 4.476], [2.944, 5.65, 10.296], [7.856, 1.752, 5.273], [10.459, 5.194, 1.956], [9.104, 8.693, 5.21], [11.129, 4.612, 6.621], [7.48, 8.112, 10.33], [0.686, 0.612, 11.129], [8.372, 8.608, 8.165], [6.56, 1.572, 0.475], [3.957, 3.439, 0.014], [0.503, 7.117, 6.13], [8.483, 1.744, 9.588], [6.653, 7.632, 6.193], [8.368, 10.598, 9.71], [2.079, 0.766, 8.892], [9.414, 0.608, 0.844], [4.731, 6.396, 6.888], [10.672, 0.505, 8.787], [7.979, 5.165, 2.901], [2.351, 7.386, 8.412], [10.913, 9.561, 0.696], [4.567, 9.556, 9.357], [6.446, 2.809, 7.74]], "Si": [[5.111, 9.132, 1.848], [2.414, 7.143, 10.001], [2.279, 2.32, 8.41], [9.257, 1.11, 5.968], [9.073, 0.453, 8.711], [9.456, 5.859, 3.009], [5.227, 1.759, 7.863], [11.109, 3.897, 1.194], [10.911, 11.166, 1.014], [9.517, 8.808, 3.685], [0.171, 3.059, 6.207], [0.006, 8.67, 10.563], [10.631, 5.975, 5.95], [0.799, 0.086, 9.588], [2.542, 4.172, 10.795], [8.187, 5.286, 7.422]], "Ti": [[2.299, 7.11, 6.59], [8.654, 3.567, 10.046], [7.895, 0.426, 11.165], [5.736, 3.242, 0.412], [6.45, 3.236, 5.931]]}}, "run_times": ["melt and quench on the learned potential PET-MAD-S 1.6 (with VASP's single points, to correct its pressure), 6 runs (98 to 101 atoms): 6,265 to 8,090 s each on 4 vCPUs (AMD EPYC).", "r²SCAN+rVV10 relaxation in VASP, 6 runs (98 to 101 atoms): 427 to 2,849 s each on 16 vCPUs (AMD EPYC).", "r²SCAN response to a field in VASP, 4 runs (98 to 101 atoms): 1,541 to 2,054 s each on 16 vCPUs (AMD EPYC).", "r²SCAN response to a field in VASP (again, by damped steps, as the Born charges had missed their sum rule), 3 runs (98 to 101 atoms): 1,457 to 3,091 s each on 16 vCPUs (AMD EPYC).", "r²SCAN+rVV10 force constants in VASP, 4 runs (98 to 101 atoms): 548 to 911 s each on 16 vCPUs (AMD EPYC).", "r²SCAN+rVV10 elastic constants in VASP, 5 runs (98 to 101 atoms): 1,032 to 1,222 s each on 16 vCPUs (AMD EPYC).", "HSE06 levels in VASP, 4 runs (98 to 101 atoms): 158 to 163 s each on 16 vCPUs (AMD EPYC).", "r²SCAN optical spectrum in VASP, 4 runs (98 to 101 atoms): 334 to 849 s each on 16 vCPUs (AMD EPYC, Intel Xeon).", "r²SCAN+rVV10 elastic constants in VASP, with no result: 1,262 s on 16 vCPUs (AMD EPYC)."]}